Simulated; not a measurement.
{"formula": "Rb2Cd2Se2S", "space_group": "C2/m", "property": "electric field gradients and quadrupole couplings", "method": {"name": "r²SCAN+rVV10", "program": "dft", "known_error": "In our tests on 74 crystals, 83 quadrupole couplings of various elements lay typically 10% from the measured ones, and within 25% four times in five, though small ones can be far off."}, "notes": ["The gradients are for atoms at rest. Vzz is the tensor's principal value of largest size. A coupling is the size of eQVzz/h, for the isotope's tabulated quadrupole moment Q (Stone, IAEA, INDC(NDS)-0833, 2021).", "The remaining notes are on the crystal's structure and ground state.", "The gap in r²SCAN+rVV10 is typically 20 to 30% too narrow, by our tests."], "caution": "Some of these results are doubtful; see the notes after them.", "structure": {"cell": {"a": 14.211, "b": 4.338, "c": 8.28, "beta": 122.76}, "sites": [["Rb", "4i", 0.4411, 0, 0.6689], ["Cd", "4i", 0.194, 0, 0.0801], ["Se", "4i", 0.1832, 0, 0.7352], ["S", "2a", 0, 0, 0]], "relaxed_in": "r²SCAN+rVV10", "starting_structure": "a calculated one from the Alexandria database"}, "values": {"sites": {"Rb": {"Vzz_1e21_V_per_m2": 5.54, "asymmetry": 0.21, "Vzz_axis": "at 87° to its shortest bond (to S)", "isotope": "87Rb", "quadrupole_coupling_size_MHz": 17.9, "highest_NQR_line_MHz": 9.0}, "Cd": {"Vzz_1e21_V_per_m2": 4.98, "asymmetry": 0.94}, "Se": {"Vzz_1e21_V_per_m2": -8.83, "asymmetry": 0.76}, "S": {"Vzz_1e21_V_per_m2": 13.6, "asymmetry": 0.14, "isotope": "33S", "quadrupole_coupling_size_MHz": 22.9, "highest_NQR_line_MHz": 11.5}}}, "ground_state": {"method": "r²SCAN+rVV10", "program": "dft", "energy_above_hull_meV_per_atom": 16, "magnetic_order": "none"}, "notes_on_the_results": {"notes": ["Where the asymmetry is near 1, Vzz's sign and axis say little."]}, "run_times": {"this_property": ["r²SCAN+rVV10 single point with electric field gradients (7 atoms, 200 k-points): 23 s on 4 vCPUs (Intel Xeon)."]}}